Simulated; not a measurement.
{"formula": "Hf2MoB6", "space_group": "P6/mmm", "property": "electric field gradients and quadrupole couplings", "method": {"name": "r²SCAN", "program": "dft", "known_error": "In our tests on 74 crystals, none a known magnet or with a U, 83 quadrupole couplings lay typically 10% from the measured ones, but small ones can be far off, and in four salts with nearly degenerate d orbitals Fe's Mössbauer splittings were mostly 1.6 to 3 times too large."}, "notes": ["The gradients are for atoms at rest. Vzz is the tensor's principal value of largest size. A coupling is the size of eQVzz/h, for the isotope's tabulated quadrupole moment Q (Stone, IAEA, INDC(NDS)-0833, 2021).", "Spin–orbit coupling is left out, which can move the gradients at and beside Hf. In our tests it moved some heavy elements' by next to nothing, and Bi's in Bi₂Se₃ by over half.", "The gradients are those of the magnetic state, whose order, uneven filling of the orbitals or slight distortion can give a site a gradient or an asymmetry that the structure's symmetry forbids. Where it makes a site's atoms differ, the largest is given. An NQR line leaves out the hyperfine field of that order, which would split it.", "The remaining notes are on the crystal's structure and ground state.", "r²SCAN can give a metal moments that are too large, or that the real one lacks, and can choose the wrong order."], "caution": "Some of these results are doubtful; see the notes after them.", "values": {"sites": {"Hf": {"Vzz_1e21_V_per_m2": 9.69, "asymmetry": 0.0, "isotope": "177Hf", "quadrupole_coupling_size_MHz": 789, "highest_NQR_line_MHz": 169}, "Mo": {"Vzz_1e21_V_per_m2": 1.69, "asymmetry": 0.0, "isotope": "95Mo", "quadrupole_coupling_size_MHz": 0.901, "highest_NQR_line_MHz": 0.27}, "B": {"Vzz_1e21_V_per_m2": -0.39, "asymmetry": 0.22, "Vzz_axis": "at right angles to c", "isotope": "11B", "quadrupole_coupling_size_MHz": 0.38, "highest_NQR_line_MHz": 0.192}}}, "structure": {"cell": {"a": 5.352, "c": 3.446}, "sites": [["Hf", "2c", "1/3", "2/3", 0], ["Mo", "1a", 0, 0, 0], ["B", "6k", 0.3305, 0, 0.5]], "relaxed_in": "r²SCAN", "starting_structure": "a calculated one from the Alexandria database"}, "ground_state": {"method": "r²SCAN", "program": "dft", "energy_above_hull_meV_per_atom": 71, "magnetic_order": "ferromagnetic", "kind_of_order_is_decided_in_this_method": false}, "notes_on_the_results": {"notes": ["By Löwdin's projections, B's p orbital along the axis of Vzz holds 0.87 electrons, and the two across it 0.87 each on average. These counts move charge from anions to cations, so they compare only between sites with like neighbours, and to about 0.03 electron. In our tests an imbalance of under 0.2 electron followed the gradient poorly.", "At Hf and Mo, a coarser mesh of k-points may change the gradient by up to a quarter, or by 0.04 × 10²¹ V/m² where it is small.", "The remaining notes are on the crystal's structure and ground state.", "The magnetic order is undecided, since the lowest states are too close to rank with confidence."]}, "run_times": {"this_property": ["r²SCAN single point with electric field gradients, 2 runs (9 atoms, spin-polarised): 32 s (2,592 k-points) and 54 s (5,400 k-points) on 16 vCPUs (AMD EPYC).", "r²SCAN single point (9 atoms, 1,400 k-points, spin-polarised): 57 s on 4 vCPUs (AMD EPYC).", "Together these used 27 vCPU-minutes."]}}